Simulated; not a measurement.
{"formula": "Y5IrPd4", "space_group": "P4/mmm", "property": "Bader charges", "method": {"name": "r²SCAN, with Bader's analysis of the density", "program": "our DFT code", "known_error": "In our tests on over 100 crystals, our DFT code's and VASP's mean charges of an element differed by 0.01 e in the median, and by about 0.3 e at most, in perchlorates, where our DFT code's match a calculation with all the electrons."}, "notes": ["Sites are numbered by element in the order of the structure's list, and are given only where an element's atoms differ by 0.05 e or more.", "A Bader charge is not an oxidation state: in a salt it's usually smaller, and in an alloy it also counts how the atoms share the space.", "Our own script averages the atoms' charges, and gives any maximum of the density on a bond between two like atoms of a non-metal or metalloid to those atoms.", "Electrons between the atoms, as in an electride, count as an atom's unless the density has a maximum there.", "The values leave out spin–orbit coupling."], "structure": {"cell": {"a": 3.474, "c": 17.5}, "sites": [["Y", "1a", 0, 0, 0], ["Y", "2g", 0, 0, 0.2019], ["Y", "2g", 0, 0, 0.405], ["Ir", "1d", 0.5, 0.5, 0.5], ["Pd", "2h", 0.5, 0.5, 0.1007], ["Pd", "2h", 0.5, 0.5, 0.301]], "relaxed_in": "r²SCAN", "starting_structure": "a calculated one from the Alexandria database"}, "values": {"mean_charges_e": {"Y": 1.66, "Ir": -1.93, "Pd": -1.59}, "charges_of_unlike_sites_e": {"Pd1": -1.63, "Pd2": -1.56}, "mean_basin_volumes_Å3": {"Y": 15.1, "Ir": 27.9, "Pd": 26.9}}, "ground_state": {"method": "r²SCAN", "program": "our DFT code", "energy_above_hull_meV_per_atom": 30, "magnetic_order": "none"}, "run_times": {"this_property": ["Our DFT code, r²SCAN single point with Bader charges (10 atoms, 392 k-points): 29 s on 4 vCPUs (AMD EPYC)."]}}